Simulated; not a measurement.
{"formula": "MgPa4O10", "space_group": "I4/m", "property": "band gap", "method": {"name": "HSE06, without phonons or spin–orbit coupling", "program": "The DFT code, with its own PAW data", "known_error": "We have no test on such magnets, and in our tests on four magnetic dioxides of actinides HSE06 missed the measured gap by 0.3 eV on average."}, "notes": ["HSE06 with spin–orbit coupling isn't set up here for magnets.", "Spin–orbit coupling, which is left out, splits a partly filled f shell, and may change this gap markedly.", "The remaining notes are on the crystal's structure and ground state.", "Few compounds of Pa have been made, so a missing competing phase is likelier than usual.", "A partly filled 5f shell has several states in r²SCAN, and a calculation can end in one that is up to 0.1 eV per atom above the lowest, with another gap and another ranking of the magnetic orders.", "r²SCAN can give a metal moments that are too large, or that the real one lacks, and can choose the wrong order."], "caution": "The crystal's structure or ground state is in some doubt; see the notes after the results.", "values": {"band_gap_eV": 0.26, "gap_type": null, "least_direct_gap_eV": null, "band_gap_with_spin_orbit_eV": null, "sizes_of_the_largest_moments_within_atomic_spheres_μB": {"Pa": 0.62}}, "structure": {"cell": {"a": 8.488, "c": 5.362}, "sites": [["Mg", "2a", 0, 0, 0], ["Pa", "8h", 0.2046, 0.3982, 0], ["O", "4d", 0, 0.5, 0.25], ["O", "16i", 0.1002, 0.2019, 0.2517]], "relaxed_in": "r²SCAN", "starting_structure": "a calculated one from the Alexandria database"}, "ground_state": {"method": "r²SCAN", "program": "dft", "energy_above_hull_meV_per_atom": 0, "band_gap_eV": 0.0, "band_gap_with_spin_orbit_eV": 0.0, "magnetic_order": "ferromagnetic"}, "notes_on_the_results": {"notes": ["By itself the majority spin has a gap of 0.26 eV, and the minority spin one of 5.05.", "The band edges were sought over the whole zone, but the least direct gap wasn't.", "HSE06's state is the lowest that the DFT code found in a search among other orbitals, spin states and valences, in the ground state's cell and magnetic order.", "It lies 1.0 meV per atom below the state that HSE06 reaches without a search, which has no gap.", "So the result hangs on a very small difference in energy.", "Atoms of Pa whose moments are alike in size in r²SCAN, at about 0.38 μB, have from 0.22 to 0.62 μB in it.", "Its electrons have less symmetry than the structure, which wasn't relaxed in that state.", "A distortion would probably widen the gap.", "The search can miss a lower state, and doesn't try orders of the charges or orbitals that need a larger cell.", "The gap is from a k-mesh of 125 points, and changes by under 1% on one of 343.", "The remaining notes are on the crystal's structure and ground state.", "The ground state's moments on protactinium are the spins alone, without the orbital moments that spin–orbit coupling brings. The real moments on protactinium, and their order, may be quite different, or they may vanish.", "The ground state's Fermi level lies about 0.4 eV above a gap of about 3.4 eV, with 2 electrons between them for every 15 atoms. r²SCAN puts the filled 5f levels of protactinium too high and the empty ones too low, which can close a gap, and then makes its magnetic order unreliable. Such salts are usually insulators, so the real crystal may well have a gap.", "Spin–orbit coupling takes the ground state's density of states at the Fermi level from 0.40 to 0.61 per eV per atom. So large a change may come from a sharp peak, and is then unreliable.", "Spin–orbit coupling takes the ground state's largest spin moment from 0.38 to 0.24 μB."]}, "run_times": {"this_property": ["HSE06 single point (15 atoms, 5×5×5 k-mesh, spin-polarised): 93 s on 16 vCPUs (Intel Xeon).", "HSE06 search for a lower state of the electrons (15 atoms, 5×5×5 k-mesh, spin-polarised): 70 min on 16 vCPUs (Intel Xeon).", "HSE06 single point with a search for the band edges (15 atoms, 5×5×5 k-mesh, spin-polarised): 2.8 min on 16 vCPUs (Intel Xeon).", "HSE06 single point with a search for the band edges, on a denser k-mesh (15 atoms, 7×7×7 k-mesh, spin-polarised): 10 min on 16 vCPUs (Intel Xeon).", "Together these used 22 vCPU-hours."]}}